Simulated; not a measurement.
{"formula": "CsBa2Fe2F11", "space_group": "I4/mmm", "property": "electric field gradients and quadrupole couplings", "method": {"name": "r²SCAN+U (U = 2.5 eV on Fe)", "program": "dft", "known_error": "In our tests on 74 crystals, none a known magnet or with a U, 83 quadrupole couplings lay typically 10% from the measured ones, but small ones can be far off, and in four salts with nearly degenerate d orbitals Fe's Mössbauer splittings were mostly 1.6 to 3 times too large."}, "notes": ["The gradients are for atoms at rest. Vzz is the tensor's principal value of largest size. A coupling is the size of eQVzz/h, for the isotope's tabulated quadrupole moment Q (Stone, IAEA, INDC(NDS)-0833, 2021). A site's number counts its element's sites in the structure's order.", "The gradients are those of the magnetic state, whose order, uneven filling of the orbitals or slight distortion can give a site a gradient or an asymmetry that the structure's symmetry forbids. Where it makes a site's atoms differ, the largest is given. An NQR line leaves out the hyperfine field of that order, which would split it.", "The remaining notes are on the crystal's structure and ground state.", "In our tests on five chlorides and bromides, the gap in r²SCAN with a U was up to 1.5 eV too narrow. We have tested no fluoride, whose gap may be several eV too narrow.", "r²SCAN+U can choose the wrong magnetic order, or give one to a crystal that really has none."], "structure": {"cell": {"a": 5.985, "c": 15.592}, "sites": [["Cs", "2a", 0, 0, 0], ["Ba", "4d", 0, 0.5, 0.25], ["Fe", "4e", 0, 0, 0.3761], ["F", "2b", 0, 0, 0.5], ["F", "4e", 0, 0, 0.2503], ["F", "16m", 0.2272, 0.2272, 0.3652]], "relaxed_in": "r²SCAN+U (U = 2.5 eV on Fe)", "starting_structure": "a calculated one, made by putting other elements into a structure from the Materials Project or the Crystallography Open Database and relaxing it with the learned potential PET-OMat"}, "values": {"sites": {"Cs": {"Vzz_1e21_V_per_m2": -7.28, "asymmetry": 0.0, "isotope": "133Cs", "quadrupole_coupling_size_MHz": 0.603, "highest_NQR_line_MHz": 0.129}, "Ba": {"Vzz_1e21_V_per_m2": -1.57, "asymmetry": 0.0, "Vzz_axis": "along c", "isotope": "137Ba", "quadrupole_coupling_size_MHz": 8.95, "highest_NQR_line_MHz": 4.48}, "Fe": {"Vzz_1e21_V_per_m2": 1.88, "asymmetry": 0.0}, "F1": {"Vzz_1e21_V_per_m2": 11.1, "asymmetry": 0.0}, "F2": {"Vzz_1e21_V_per_m2": 4.31, "asymmetry": 0.0}, "F3": {"Vzz_1e21_V_per_m2": 5.03, "asymmetry": 0.07}}}, "ground_state": {"method": "r²SCAN+U", "program": "dft", "energy_above_hull_meV_per_atom": 0, "magnetic_order": "antiferromagnetic"}, "run_times": {"this_property": ["r²SCAN+U single point with electric field gradients (16 atoms, 147 k-points, spin-polarised): 44 s on 4 vCPUs (AMD EPYC)."]}}